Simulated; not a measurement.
{"formula": "K2Zn3O4", "space_group": "C2/c", "property": "relaxed structure and formation energy", "method": {"name": "r²SCAN", "program": "dft", "known_error": "On oxides and halides in our tests, it missed measured formation enthalpies by 0.07 eV per atom and volumes by 1% on average. Its competing phases and elements may have used any of our builds. Put on one zero, their energies agreed within 0.13 meV per atom in nine of ten, but about one magnetic run in fifty ended in another state."}, "notes": ["A learned potential took the relaxation's first steps, and DFT finished it. No distortion of lower symmetry was looked for, except any that an order of spins or orbitals brings, so the crystal may be unstable against one.", "The hull is built from a list of measured and predicted phases of these elements, in the same method. Most of those were relaxed by a learned potential and then loosely by DFT, which in a few left the potential's cell as it was.", "A label such as Zn1 counts that element's sites, in the structure's order.", "The formation energy is relative to bcc K, hcp Zn and O₂ molecules.", "Our list of phases has no other structure of this formula, so none was compared.", "The gap of an oxide of Zn, Cd, In or tetravalent Sn in r²SCAN is often half the real one."], "values": {"formation_energy_eV_per_atom": -1.588, "energy_above_hull_meV_per_atom": 0, "cohesive_energy_eV_per_atom": 3.53, "band_gap_eV": 1.99, "gap_is_direct": true, "least_direct_gap_eV": 1.99, "density_g_per_cm3": 4.31, "volume_Å3_per_atom": 14.5, "magnetic_order": "none", "dimensions_of_bonding": 3, "is_polar": false, "nearest_neighbours_Å": {"Zn–O": 1.93, "K–O": 2.68}, "neighbours": {"K": "6 O at 2.68 to 3.00 Å", "Zn1": "4 O (2 at 1.98 and 2 at 2.03 Å) [ZnO₄, with angles of 89, 104, 119 and 130°]", "Zn2": "4 O at 1.93 to 2.01 Å [ZnO₄ tetrahedron, angles 93 to 116°]", "O1": "3 Zn (1 at 1.96, 1 at 1.98 and 1 at 2.03 Å) and 3 K (1 at 2.80, 1 at 2.87 and 1 at 3.00 Å)", "O2": "3 Zn (1 at 1.93, 1 at 1.98 and 1 at 2.01 Å) and 3 K (1 at 2.68, 1 at 2.74 and 1 at 2.90 Å)"}, "shortest_distances_of_other_pairs_Å": {"Zn–Zn": 2.74, "K–Zn": 3.2, "K–K": 3.25}, "lowest_mixture_of_other_formulas": [{"formula": "K2Zn2O3", "space_group": "P2_1/c", "share_of_atoms": 0.583, "formation_energy_eV_per_atom": -1.548, "structure_is_from": "the Materials Project"}, {"formula": "K2Zn6O7", "space_group": "P4_2/mnm", "share_of_atoms": 0.417, "formation_energy_eV_per_atom": -1.601, "structure_is_from": "the Materials Project"}], "energy_above_that_mixture_meV_per_atom": -17}, "structure": {"cell": {"a": 14.745, "b": 6.359, "c": 5.707, "beta": 102.75}, "sites": [["K", "8f", 0.1185, 0.1218, 0.4875], ["Zn", "4e", 0, 0.5188, 0.25], ["Zn", "8f", 0.1914, 0.3829, 0.0853], ["O", "8f", 0.0584, 0.3221, 0.0436], ["O", "8f", 0.2363, 0.376, 0.7833]], "relaxed_in": "r²SCAN", "before_relaxation": {"source": "a calculated one from the Materials Project", "space_group": "C2/c", "cell": {"a": 14.745, "b": 6.365, "c": 5.72, "beta": 102.8}, "sites": [["K", "8f", 0.1183, 0.1216, 0.4867], ["Zn", "4e", 0, 0.5201, 0.25], ["Zn", "8f", 0.1912, 0.3825, 0.086], ["O", "8f", 0.0581, 0.3213, 0.0442], ["O", "8f", 0.236, 0.3761, 0.7836]]}}, "notes_on_the_results": {"notes": ["Through its 4 O, Zn1 shares edges with 2 Zn, and corners with 4 Zn (Zn–O–Zn 104 to 110°). Through its 4 O, Zn2 shares an edge with 1 Zn, and corners with 6 Zn (Zn–O–Zn 104 to 162°). That count leaves out K.", "The relaxed crystal is itself among the listed phases, one from the Materials Project, and the Materials Project or the COD lists a sample in its space group.", "No moments survive from a start with parallel spins.", "The band gap is direct, at Γ."]}, "run_times": {"relaxation_and_ground_state": ["r²SCAN single point (18 atoms, 48 k-points, spin-polarised): 17 s on 4 vCPUs (AMD EPYC).", "r²SCAN single point (18 atoms, 160 k-points): 9 s on 16 vCPUs (AMD EPYC).", "r²SCAN relaxation (18 atoms, 48 k-points, 5 steps): 13 s on 16 vCPUs (AMD EPYC).", "r²SCAN single point with band energies (18 atoms, 48 k-points, bands at 93 k-points): 11 s on 16 vCPUs (AMD EPYC).", "r²SCAN single point with band energies (18 atoms, 48 k-points, bands at 21 k-points): 16 s on 4 vCPUs (AMD EPYC).", "Together these used 11 vCPU-minutes."]}}